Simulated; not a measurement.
{"material": "amorphous SrO on monolayer WS₂", "family": "amorphous insulators on monolayer channels", "design": {"channel": "WS2", "host": "Sr", "guest": null, "share": 0.5, "nitrogen": 0}, "what": "band alignment of amorphous SrO and monolayer WS₂, as the mean of the stacks that pass their tests", "method": "A stack is periodic, with one perfect trigonal prismatic sheet of 12 formula units between the two faces of a film of the insulator. The film was melted and quenched alone by the learned potential PET-MAD, with every mass set to 25 u, and four hydrogens on each face, which extra anions balance (two H₂O in an oxide). Restraints kept it within 21 Å, the anions apart, and each hydrogen on an anion near its face. That potential, with D3's dispersion, laid the sheet on the film and set the stack's height. Then r²SCAN+rVV10 relaxed its atoms for up to about eight steps at Γ, and r²SCAN at one other k-point lined up the sheet and the film's middle by the potentials at their atoms. The insulator's edges are medians over 5 cells of the glass alone, which PET-MAD quenched and r²SCAN relaxed. They are from PBE0 with 1/ε∞ of exact exchange, in one snapshot of PET-MAD's zero-point and 300 K vibrations. The sheet is cut from the 2H crystal, as r²SCAN+rVV10 relaxes that. Its edges are the free sheet's in HSE06, each moved as spin–orbit coupling moves r²SCAN's. The code is our DFT code, but for the crystal, the spin–orbit shifts and the glass's ε∞, which are VASP's. VASP is version 6.6.1, in our patched build r9 for the channel, and our patched build r10 for the permittivity. Stacks and cells of the glass are tested by their structures, with limits of our own, and those that fail are left out of the means. A stack fails if its film flew apart in the melt, if its film is polarised, if it holds a molecule of N₂, or if it partly crystallised. A cell of the glass fails for either of the last two reasons, and also counts as partly crystallised if neighbouring cations' bond-order vectors q₆ overlap by over 0.5 on average. One with a bond between two anions is also run in r²SCAN on 2×2×2 k-points, and fails unless it has a gap of at least 0.5 eV there. Any that fail several tests are counted under only one. The method's own check against measurements was made without these tests. A film counts as polarised if its ions' formal charges, such as −2 for O, add up to a dipole of over 15 e Å, or if its potential varies by over 1 eV with depth. That potential is r²SCAN's at the atoms, less the bulk glass's, averaged over each of six layers 3 Å deep, and without the part that the two surfaces share in the median of this design's films. Here fewer than three stacks passed, which is too few for a mean. PET-MAD gives forces in two ways, as the gradient of its energy and by a quicker direct prediction, which needn't agree with it. The glass alone was quenched with the gradient. The stacks, and the glasses in the method's own check against measurements, were quenched with the direct forces. The optical permittivity is from r²SCAN in VASP.", "check_against_measurements": {"summary": "This method failed its check, against 20 barriers for holes by photoemission on MoS₂ and WS₂ of one or more layers. A change of insulator was 1.31 eV off (root mean square), where 0.5 was allowed and predicting no change gives 1.28. The values were 1.0 eV off, and the worst, one each of TiO₂ and ZnO, 2.5 eV. Three changes of channel on silica were 0.95 eV off, against 0.57. Six conduction edges by internal photoemission were from 0.4 eV too low to 1.4 eV too high. These figures are from before hydrogen was tethered to the anions in the melt. The channel's gap, which the barrier for electrons subtracts, is unchecked, as are the density, the permittivity and the bonds.", "properties": {}}, "caveats": ["A stack has a gap if r²SCAN gives it over 0.3 eV at its one k-point. The others are averaged in, and the mean is unsound if they are the majority.", "By our own rule, a cell is partly crystallised if its cations' strongest Bragg peak is over half a perfect crystal's. Glassy ones have 0.15 to 0.4 of it, and some lie between.", "The hybrid's gaps of these glasses can miss those of real films by about 2 eV either way. Silica's is 9.9 eV against a measured 8.9 (Afanas'ev and Stesmans, 2000).", "The quick quench leaves defects in some films, such as molecules of water, or silicon with under four anions."], "caution": "Some of these results are doubtful; see the notes after them.", "percent_of_stacks_with_a_gap": null, "channel_gap_ev": 2.09, "values": {"electron_barrier_ev": null, "hole_barrier_ev": null, "insulator_gap_ev": 4.18, "density_g_cm3": 4.264, "optical_permittivity": 3.365}, "standard_errors_of_sampling": {"electron_barrier_ev": null, "hole_barrier_ev": null, "insulator_gap_ev": 0.145, "density_g_cm3": 0.027, "optical_permittivity": 0.013}, "standard_deviation_between_stacks_ev": null, "with_the_glass_edges_from": {"r2scan": {"electron_barrier_ev": null, "hole_barrier_ev": null}, "hse06": {"electron_barrier_ev": null, "hole_barrier_ev": null}, "dielectric_dependent_pbe0_at_rest": {"electron_barrier_ev": null, "hole_barrier_ev": null}}, "tests_of_the_structures": {"stacks": {"calculated": 15, "passed": 2, "partly_crystallised": 7, "polarised": 6}, "cells_of_the_glass": {"calculated": 6, "passed": 5, "partly_crystallised": 1}}, "estimate_for_four_sheets": {"how": "No such stack was calculated. Four free sheets' edges are placed by the potentials at their outermost sheet's atoms, in the monolayer's line-up. They are from a 6×6 k-mesh, which can widen the gap by about 0.1 eV.", "electron_barrier_ev": null, "hole_barrier_ev": null, "channel_gap_ev": 1.674}, "definitions": "The barrier for holes is the channel's valence edge less the insulator's, and that for electrons is the insulator's conduction edge less the channel's. By our own rule, the glass's valence edge passes over one filled level for every 20 anions, which in oxides usually puts it 0.2 to 0.7 eV under the highest, and with nitrogen can put it further. Its conduction edge passes over up to as many empty levels that are spread over fewer than ten atoms.", "notes_on_the_results": {"caveats": ["The barriers rest on the dipoles of the film's faces, which the potential and the assumed amount of hydrogen set, and the standard errors leave that out. The potential feels no long-range field, and nothing keeps a film unpolarised. So a stack's barriers are for the film's middle, between faces whose own can differ by up to 1 eV in the stacks that count. An insulator that is grown on a sheet may meet it quite differently, and its screening of the sheet's gap isn't included."], "why_null": "Values of percent_of_stacks_with_a_gap, electron_barrier_ev, hole_barrier_ev and standard_deviation_between_stacks_ev that aren't known to be sound are left out."}, "run_times": ["r²SCAN and HSE06 on the channel in our DFT code, 2 runs (3 to 12 atoms): 22 to 28 s each on 16 vCPUs (AMD EPYC, Intel Xeon).", "melt and quench of the film with PET-MAD, 16 runs (122 atoms): 759 to 2,223 s each on 4 vCPUs (AMD EPYC, Intel Xeon).", "relaxation of the sheet on the film with PET-MAD and D3, 16 runs (158 atoms): 251 to 603 s each on 4 vCPUs (AMD EPYC, Intel Xeon).", "r²SCAN+rVV10 relaxation of the stack in our DFT code, 15 runs (158 atoms): 83 to 539 s each on 16 vCPUs (AMD EPYC, Intel Xeon).", "melt, quench and vibrations of the glass with PET-MAD, on its energy's gradient, 6 runs (100 atoms): 2,763 to 3,463 s each on 4 vCPUs (AMD EPYC).", "r²SCAN relaxation of the glass in our DFT code, 6 runs (100 atoms): 162 to 831 s each on 16 vCPUs (AMD EPYC, Intel Xeon).", "levels of the glass in our DFT code, once with HSE06 and twice with dielectric-dependent PBE0, 6 runs (100 atoms): 266 to 469 s each on 16 vCPUs (AMD EPYC, Intel Xeon).", "r²SCAN+rVV10 relaxation of the stack in our DFT code, with no result as it stopped with an error, 2 runs: 202 to 208 s each on 16 vCPUs (AMD EPYC)."]}